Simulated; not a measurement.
{"formula": "Li3RhO4", "space_group": "C2/m", "property": "orbital make-up of the electronic states", "method": {"name": "r²SCAN, with Löwdin's projections of the states", "program": "our DFT code", "known_error": "In our tests on 61 crystals, our DFT code and VASP agreed within 0.05 eV on a centre and 1 point on a share nine times in ten, but another choice of orbitals often changes a share by 10 to 60% of itself, and typically moves a centre by 0.1 eV, or by 0.3 for an early metal's d and 0.7 for a metal's p."}, "notes": ["Our DFT code projects the states on free atoms' orbitals, made orthogonal by Löwdin's method, and our own script averages over energy, so counts and shares are approximate.", "A shell's centre is the mean energy of the middle 80% of its filled states, over all its element's atoms, and its marks are the means around their 10% and 90% points. Its count includes its share of the bonds, so a formally empty shell has one too.", "What a shell has below the lowest energy that is counted, as in the 2s bands of N, O and F, is left out, so its count can be short.", "Energies are from the valence-band top, and states are counted down to −12 eV. A shell may have gaps between its marks, so its centre is a mean and needn't be a level. Weight in a distant band can pull a mark far out, and the centre too.", "The shares of the highest filled and the lowest empty state are means over any states that are degenerate with them. Those within 0.3 eV can differ, since a flatter band nearby can outweigh that state.", "The rest of the states lies in shells that aren't named, such as most elements' outer s, or in no orbital, as between the atoms. Most metals' empty p shells aren't projected on, so their neighbours' counts and shares take in part of that weight.", "The remaining notes are on the crystal's structure and ground state.", "r²SCAN can choose the wrong magnetic order, or give one to a crystal that really has none."], "caution": "The crystal's structure or ground state is in some doubt; see the notes after the results.", "structure": {"cell": {"a": 9.658, "b": 2.994, "c": 4.97, "beta": 102.58}, "sites": [["Li", "2a", 0, 0, 0], ["Li", "4i", 0.2521, 0, 0.7645], ["Rh", "2d", 0, 0.5, 0.5], ["O", "4i", 0.1145, 0, 0.3883], ["O", "4i", 0.3807, 0, 0.1458]], "relaxed_in": "r²SCAN", "starting_structure": "a calculated one from the Open Quantum Materials Database"}, "values": {"filled_shells": {"Rh 4d": {"electrons_per_atom": 6.7, "centre_eV": -3.93, "lower_mark_eV": -6.1, "upper_mark_eV": -0.4}, "O 2p": {"electrons_per_atom": 5.0, "centre_eV": -2.75, "lower_mark_eV": -5.6, "upper_mark_eV": -0.7}}, "shares_within_0.3_eV_of_the_valence_band_top_percent": {"O 2p": 59, "Rh 4d": 39, "the rest": 2}, "shares_within_0.3_eV_of_the_conduction_band_bottom_percent": {"O 2p": 48, "Rh 4d": 48, "the rest": 4}, "shares_of_the_highest_filled_state_percent": {"O 2p": 55, "Rh 4d": 43, "the rest": 2}, "shares_of_the_lowest_empty_state_percent": {"O 2p": 53, "Rh 4d": 44, "the rest": 3}}, "ground_state": {"method": "r²SCAN", "program": "our DFT code", "energy_above_hull_meV_per_atom": 0, "magnetic_order": "antiferromagnetic"}, "notes_on_the_results": {"notes": ["The remaining notes are on the crystal's structure and ground state.", "Without a U, the gap in r²SCAN of a compound with moments on an open d shell can be several times too narrow.", "The ground state leaves out spin–orbit coupling, which is strong on Rh, and can change or remove the moments, and with them the order and any gap."]}, "run_times": {"this_property": ["Our DFT code, r²SCAN single point with density of states (16 atoms, 300 k-points, 2,166-point k-mesh for the density of states, spin-polarised): 38 s on 16 vCPUs (AMD EPYC)."]}}